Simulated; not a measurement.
{"formula": "CaWO4", "space_group": "I4_1/a", "property": "point defect", "of": {"defect": "F on O's site"}, "method": {"name": "r²SCAN supercell at one k-point, searched from several starting structures in PBEsol, corrected for its size, and set against HSE06's band edges", "program": "VASP 6.6.1, with our DFT code for the band edges and the permittivity, our DFT code for the search for higher spins, and pydefect 0.10.1 for the correction", "known_error": "Twenty donors' levels were 0.15 eV from measured ones on average, but the seven deeper than 0.1 eV were 0.4 off and the worst 1.4; formation energies were 0.5 eV off for Schottky and Frenkel pairs, nearly all in halides, and a like calculation of neutral oxygen vacancies was 0.8 eV off."}, "notes": ["Charges from +1 to −1 were calculated, in a supercell of 60 atoms whose images lie 10.0 Å apart. There, at one mean-value k-point, away from Γ, VASP relaxed eight defect structures with PBEsol, and then, with r²SCAN, the best at each charge that the defect held. A relaxation stops, often at its first step in the second functional, once it is predicted to gain under 4 meV more in the first or 8 meV in the second, and that gain is counted. One that runs out of steps may have up to 50 meV left. The size correction (after Kumagai and Oba) uses a static permittivity of 9.3 to 10.9 by axis.", "The remaining notes are on the crystal's structure and ground state.", "In a wide-gap oxide of Ti, V, Nb, Ta, Mo or W, the gap in r²SCAN is typically 0 to 15% below the measured edge of absorption, by our tests."], "caution": "Some of these results are doubtful; see the notes after them.", "structure": {"origin_choice": 2, "cell": {"a": 5.243, "c": 11.342}, "sites": [["Ca", "4a", 0, 0.25, 0.125], ["W", "4b", 0, 0.25, 0.625], ["O", "16f", 0.1533, 0.0086, 0.711]], "relaxed_in": "r²SCAN", "starting_structure": "a measured one from the Crystallography Open Database"}, "values": {"host_band_gap_eV": 5.69, "stable_charges": [1, 0], "further_charges_may_be_stable": true, "transition_levels": [{"charges": "+1/0", "above_valence_band_eV": 4.14, "below_conduction_band_eV": 1.55}], "formation_energy_with_fermi_level_at_valence_band_top_eV": {"+1": -2.44, "0": 1.7}, "formation_energy_with_fermi_level_in_mid_gap_eV": 0.4, "growth_for_these_energies": {"favours_the_defect": "most", "chemical_potentials_from_elements_at_0_K_eV": {"F": -4.02, "O": -3.12}, "in_equilibrium_with": ["solid CaF₂ from the Materials Project", "solid WO₂ from the Materials Project"]}, "unpaired_electrons": {"+1": 0, "0": 1}, "capture_of_a_carrier": {"charge_before": 0, "captures": "hole", "zero_phonon_line_eV": 4.14, "relaxation_energy_eV": 1.01, "mean_phonon_energy_meV": 77, "huang_rhys_factor": 13.2, "classical_barrier_to_nonradiative_capture_eV": 2.42, "emission_peak_if_radiative_eV": 3.13, "emission_width_at_300_K_eV": 0.69}}, "ground_state": {"method": "r²SCAN", "program": "our DFT code", "energy_above_hull_meV_per_atom": 0, "magnetic_order": "none"}, "notes_on_the_results": {"notes": ["Aligned by the mean electrostatic potential, HSE06's valence-band top lies 0.70 eV below r²SCAN's, and its conduction-band bottom 0.45 eV above r²SCAN's, whose gap is 4.53 eV with the supercell's settings. These values leave out spin–orbit coupling, which narrows the ground state's gap by 0.04 eV. Unless it is said below, a deep level stays put while those edges move, so its depth changes by that edge's shift.", "At a charge of +1, it has 1 W at 1.95 Å and 2 Ca at 2.43 to 2.47 Å, where O had 1 W at 1.79 Å and 2 Ca at 2.44 to 2.47 Å. At a charge of 0, with one unpaired electron and 79% of the atoms' spin on one W, it has 1 W at 2.01 Å and 2 Ca at 2.31 to 2.47 Å, where O had 1 W at 1.79 Å and 2 Ca at 2.44 to 2.47 Å, and lies 0.3 Å off the site. At a charge of −1, with two unpaired electrons and 75% of the atoms' spin on two W, it has 1 W at 2.01 Å and 2 Ca at 2.29 to 2.46 Å, where O had 1 W at 1.79 Å and 2 Ca at 2.44 to 2.47 Å, and lies 0.3 Å off the site.", "Where a closed shell's last filled and first empty orbitals lay close in energy and were at least partly localised, our DFT code relaxed it in r²SCAN both without spin and as a triplet. For the charge of −1, where they lay 0.50 eV apart, the triplet was then relaxed in VASP too, and there it lies 0.20 eV lower than the closed shell, and so takes its place. No state with opposed spins and no net moment was sought.", "At a charge of 0 the defect can capture a hole from the valence-band top, which frees 4.14 eV. The atoms then move, by 2.2 amu^½ Å in mass-weighted distance, and give 1.01 eV to phonons, so the emission peaks at 3.13 eV. Of that relaxation, 0.34 eV is the correction for the cell's size, mostly for the ions' polarisation beyond it. The motion and its forces are only those within the cell. By the forces that set off that motion, the phonons' mean energy is 77 meV, and so the Huang–Rhys factor is 13. That makes the band 0.66 eV wide at half its height in the cold, and 0.69 eV at 300 K. The two states' parabolas cross 2.4 eV up, which is the classical barrier to capture without light. Any error in HSE06's gap passes into these energies. Stiff modes rule the phonons' mean energy, so the Huang–Rhys factor is a lower bound. The hole is taken from its band's edge, though by this method it first traps itself in this crystal, by 0.45 eV, which would lower the zero-phonon line by as much. In our tests in GaN, this method's emission peaks were 0.15 to 0.9 eV too low.", "At a charge of −1, but for the move of the conduction-band bottom to HSE06's, electrons are bound hardly more deeply than in the perfect crystal, if at all, and may lie on the host. So that charge isn't counted. Whether a charge more negative than 0 is stable isn't known, since that turns on an energy that this method can't give.", "These numbers aren't settled, and are only for information. With the Fermi level at the valence-band top, the formation energy came out at 7.01 eV at a charge of −1. Counted from the valence-band top, the runs put the level (0/−1) at 5.31 eV.", "F₂ and O₂ are taken as no richer than at 1000 K and 1 bar, and all else is at 0 K. With the Fermi level less than 2.44 eV above the valence-band top its energy is below zero, so it would form until it had pushed the Fermi level back.", "Each charge's spin was chosen in PBEsol, unless a triplet was run as above, and at a k-point that splits degenerate levels, so a higher one may be the true one. Only the nearest neighbours are listed, so longer bonds may be left out. In such a compound of W, HSE06's gap may be too wide as well as too narrow, and the levels' depths err with it. The edges' error also passes into the formation energies of charged states, and of those with a shallow or localised carrier.", "The remaining notes are on the crystal's structure and ground state.", "An estimate puts this formula's other structure higher. It rests on a stored DFT result in our DFT code's r²SCAN+rVV10, shifted by a fit to the scale of our DFT code's r²SCAN. Only the shift depends on a structure that a learned potential relaxed."]}, "run_times": {"this_property": ["Our DFT code, r²SCAN single point (12 atoms, 75 k-points): 6 s on 4 vCPUs (AMD EPYC).", "Our DFT code, HSE06 single point with band energies (12 atoms, 32 k-points, bands at 1 k-point): 16 s on 16 vCPUs (AMD EPYC).", "Our DFT code, r²SCAN single point with band energies (12 atoms, 128 k-points, bands at 4 k-points): 9 s on 4 vCPUs (AMD EPYC).", "Our DFT code, r²SCAN DFPT Γ-point phonons, permittivity and Born charges with their ground state (12 atoms, 75 k-points, further k-points of its own for the field's response): 15 s on 16 vCPUs (AMD EPYC).", "pydefect, finite-size charge corrections, 11 runs: 2 to 3 s each on 4 vCPUs, summing to 26 s.", "Our DFT code, r²SCAN relaxation of a supercell's atoms, to compare its spins, 2 runs (60 atoms, 1 k-point): 2.5 min (4 steps) and 11 min (spin-polarised, 8 steps) on 4 vCPUs (Intel Xeon).", "Its runs, timed or not, include those on the perfect crystal, and any on an element, but not those behind its hull of competing phases."]}}